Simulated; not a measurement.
{"formula": "Sr2ZnRuO6", "space_group": "P2_1/c", "property": "relaxed structure and formation energy", "method": {"name": "r²SCAN", "program": "dft", "known_error": "On oxides and halides in our tests, it missed measured formation enthalpies by 0.07 eV per atom and volumes by 1% on average. Its competing phases and elements may have used any of our builds. Put on one zero, their energies agreed within 0.13 meV per atom in nine of ten, but about one magnetic run in fifty ended in another state."}, "notes": ["A learned potential took the relaxation's first steps, and DFT finished it. No distortion of lower symmetry was looked for, except any that an order of spins or orbitals brings, so the crystal may be unstable against one.", "The hull is built from a list of measured and predicted phases of these elements, in the same method. Most of those were relaxed by a learned potential and then loosely by DFT, which in a few left the potential's cell as it was.", "In our tests the cohesive energies of 22 transition metals missed by 0.4 eV per atom on average, and a compound carries its elements' errors in proportion.", "The states at the Fermi level are averaged over about 0.1 eV.", "A label such as O1 counts that element's sites, in the structure's order.", "The formation energy is relative to fcc Sr (ferromagnetic in r²SCAN, unlike the real metal; the moments lower that metal by about 8 meV per Sr atom), hcp Zn, hcp Ru and O₂ molecules.", "Our list of phases has no other structure of this formula, so none was compared.", "Without a U, r²SCAN can turn an insulating oxide or halide with moments into a metal.", "The calculation leaves out spin–orbit coupling, which is strong on Ru, and can change or remove the moments, and with them the order and any gap.", "r²SCAN can give a metal moments that are too large, or that the real one lacks, and can choose the wrong order."], "values": {"formation_energy_eV_per_atom": -2.073, "energy_above_hull_meV_per_atom": 10, "cohesive_energy_eV_per_atom": 4.91, "band_gap_eV": 0.0, "states_at_fermi_level_per_eV_per_atom": 0.47, "unenhanced_sommerfeld_coefficient_mJ_per_K2_per_mol_of_atoms": 1.11, "density_g_per_cm3": 5.94, "volume_Å3_per_atom": 12.23, "magnetic_order": "ferromagnetic", "kind_of_order_is_decided_in_this_method": true, "net_moment_μB_per_formula_unit": 2.0, "dimensions_of_bonding": 3, "is_polar": false, "nearest_neighbours_Å": {"Ru–O": 1.91, "Zn–O": 2.06, "Sr–O": 2.54}, "neighbours": {"Sr": "12 O at 2.54 to 3.10 Å [SrO₁₂ cuboctahedron]", "Zn": "6 O (4 at 2.06 and 2 at 2.07 Å) [ZnO₆ octahedron]", "Ru": "6 O (4 at 1.91 and 2 at 1.92 Å) [RuO₆ octahedron]", "O1": "1 Ru at 1.91 Å, 1 Zn at 2.06 Å (Ru–O–Zn 164°) and 4 Sr at 2.54 to 3.06 Å", "O2": "1 Ru at 1.92 Å, 1 Zn at 2.06 Å (Ru–O–Zn 165°) and 4 Sr at 2.56 to 3.10 Å", "O3": "1 Ru at 1.91 Å, 1 Zn at 2.07 Å (Ru–O–Zn 165°) and 4 Sr at 2.56 to 3.10 Å"}, "shortest_distances_of_other_pairs_Å": {"Sr–Zn": 3.33, "Sr–Ru": 3.33, "Sr–Sr": 3.93, "Zn–Ru": 3.93}, "lowest_mixture_of_other_formulas": [{"formula": "Sr3ZnRu2O9", "space_group": "P2_1/c", "share_of_atoms": 0.75, "formation_energy_eV_per_atom": -2.139, "structure_is_by_analogy": true}, {"formula": "SrO2", "space_group": "C2/c", "share_of_atoms": 0.15, "formation_energy_eV_per_atom": -2.097, "structure_is_from": "OQMD"}, {"formula": "ZnO", "space_group": "P6_3mc", "share_of_atoms": 0.1, "formation_energy_eV_per_atom": -1.636, "structure_is_from": "the Materials Project"}], "energy_above_that_mixture_meV_per_atom": 10}, "structure": {"cell": {"a": 5.594, "b": 5.559, "c": 9.647, "beta": 125.36}, "sites": [["Sr", "4e", 0.2519, 0.0161, 0.7496], ["Zn", "2a", 0, 0, 0], ["Ru", "2d", 0.5, 0, 0.5], ["O", "4e", 0.2103, 0.004, 0.2592], ["O", "4e", 0.2643, 0.72, 0.0257], ["O", "4e", 0.3073, 0.2369, 0.0252]], "relaxed_in": "r²SCAN", "before_relaxation": {"source": "a calculated one from the Open Quantum Materials Database", "space_group": "P2_1/c", "cell": {"a": 5.598, "b": 5.589, "c": 9.695, "beta": 125.19}, "sites": [["Sr", "4e", 0.2527, 0.026, 0.7497], ["Zn", "2a", 0, 0, 0], ["Ru", "2d", 0.5, 0, 0.5], ["O", "4e", 0.2035, 0.008, 0.2584], ["O", "4e", 0.2547, 0.7091, 0.0283], ["O", "4e", 0.3214, 0.2245, 0.0285]]}}, "notes_on_the_results": {"notes": ["Through its 12 O, Sr shares faces with 6 Sr, 4 Zn and 4 Ru, and corners with 12 Sr. Through its 6 O, Zn shares faces with 8 Sr, and corners with 6 Ru. Through its 6 O, Ru shares faces with 8 Sr, and corners with 6 Zn.", "The SrO₂ in the mixture lies 9 meV per atom below a measured form, which is in space group I4/mmm (COD 1010114)."]}, "run_times": {"relaxation_and_ground_state": ["The learned potential PET-MAD, first guess at the structure, which DFT may not use (20 atoms): 14 s on 4 vCPUs (AMD EPYC).", "r²SCAN single point (20 atoms, 36 k-points, spin-polarised): 19 s on 4 vCPUs (AMD EPYC).", "r²SCAN single point, 19 runs: from 7 s (20 atoms, 120 k-points, light settings) to 2.0 min (80 atoms, 120 k-points, spin-polarised) on 16 vCPUs (AMD EPYC), summing to 10 min.", "r²SCAN relaxation, 4 runs (spin-polarised): from 25 s (20 atoms, 150 k-points, 5 steps) to 2.1 min (80 atoms, 40 k-points, 6 steps) on 16 vCPUs (AMD EPYC), summing to 5.2 min.", "r²SCAN single point with band energies, 2 runs (20 atoms, 480 k-points, spin-polarised): 45 s (bands at 88 k-points) and 54 s (bands at 261 k-points) on 16 vCPUs (AMD EPYC).", "Together these used 4.6 vCPU-hours."]}}